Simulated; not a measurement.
{"formula": "MgZn2P2", "space_group": "P-3m1", "property": "effective masses", "method": {"name": "r²SCAN without spin–orbit coupling or phonons, as the bare bands' conductivity masses, averaged over each edge's carriers at 300 K", "program": "The DFT code and BoltzTraP2 26.3.1", "known_error": "In our tests against HSE06 with spin–orbit coupling, r²SCAN's mean masses were 8% off for the electrons of 12 semiconductors and 13% off for the holes of nine, which were mostly too light."}, "notes": ["A carrier's mass is the harmonic mean over directions.", "The distance to the next band is the least at one k-point, among the states within 0.1 eV of the edge.", "Spin–orbit coupling splits a degenerate valence top, and can make the holes' density-of-states mass lighter.", "Coordinates of k are in the reciprocal axes of the conventional cell."], "values": {"electron_mass_mₑ": 0.24, "electron_density_of_states_mass_mₑ": 0.85, "effective_density_of_conduction_states_at_300_K_per_cm3": 2e+19, "conduction_bottom_at": "near k = (0.41, 0, 0.34)", "distance_to_the_next_conduction_band_eV": 0.96, "hole_mass_mₑ": 0.81, "hole_masses_by_direction_mₑ": {"in the ab plane": 0.77, "along c": 0.89}, "hole_density_of_states_mass_mₑ": 1.5, "effective_density_of_valence_states_at_300_K_per_cm3": 4.7e+19, "valence_top_at": "Γ", "distance_to_the_next_valence_band_eV": 0.0}, "structure": {"cell": {"a": 3.922, "c": 6.484}, "sites": [["Mg", "1a", 0, 0, 0], ["Zn", "2d", "1/3", "2/3", 0.3675], ["P", "2d", "1/3", "2/3", 0.7562]], "relaxed_in": "r²SCAN", "starting_structure": "a calculated one, made by putting other elements into a structure from the Materials Project or the Crystallography Open Database and relaxing it with the learned potential PET-OMat"}, "ground_state": {"method": "r²SCAN", "program": "dft", "energy_above_hull_meV_per_atom": 0, "magnetic_order": "none"}, "notes_on_the_results": {"notes": ["Two bands meet at the valence top.", "The remaining notes are on the crystal's structure and ground state.", "At its size, the gap in r²SCAN is typically 20 to 40% too narrow, by our tests, and can be under half the real one."]}, "run_times": {"this_property": ["r²SCAN single point with band energies, 6 runs (5 atoms, 144 k-points): from 7 s (bands at 82 k-points) to 20 s (bands at 320 k-points) on 4 vCPUs (AMD EPYC), summing to 75 s.", "BoltzTraP2, band interpolation and Boltzmann transport (5 atoms, 4 bands, 578 irreducible k-points): 11 s on 4 vCPUs (Intel Xeon).", "Together these used 5.7 vCPU-minutes."]}}